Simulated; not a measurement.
{"formula": "YbFe2P2", "space_group": "I4/mmm", "property": "optical response and colour of a metal", "method": {"name": "r²SCAN", "program": "dft", "known_error": "In our tests on 21 metals, its reflectance near 633 nm missed the measured one by 4 percentage points in the median, but by 19 to 28 in copper, TiN and AuAl₂, and in an earlier test by 38 in VN."}, "notes": ["The spectrum is that of independent particles, without local fields or spin–orbit coupling. The free electrons' damping isn't calculated, but taken as 0.1 eV. The transitions between bands are smeared by 0.1 eV, and their lifetimes, which would smooth peaks and dips, are left out.", "A reflectance is a flat surface's at normal incidence, and the colour is that of its mirror reflection in daylight. They and ε are means over polarisations. The film is free-standing and has that mean ε, and the sunlight is AM1.5G. The sphere is far smaller than the wavelength, and a value for a range is a mean over photon energy.", "These are the figures of the magnetic order that is given, and can change much with that order. The plasma energy and colour can be far off if the moments are false. Correlation, which makes the electrons of a narrow f band heavier, is left out, so the real plasma energies are probably lower. r²SCAN misplaces the f levels of Yb, so the transitions from or to them are unreliable.", "The lowest plasmon is taken as the first energy at which ε₁ rises through zero with an ε₂ under 2, or under 5 if that zero is sharp. The strongest peak of energy loss can lie far higher. Over 8 eV ε₁ often grazes zero, so the plasmon can be many eV wide, and another zero could have counted. Its energy hasn't been tested against measurement.", "The remaining notes are on the crystal's structure and ground state.", "r²SCAN binds trivalent Yb too weakly, by about 0.6 eV for each Yb atom beyond its usual error, and divalent YbCl₂ by 0.4, in our tests against measurement. It also puts Yb's filled 4f levels too high, which narrows the gap of a compound of divalent Yb or closes it.", "In square sheets of Fe in tetrahedra, r²SCAN gives moments that are too large, and often a gap. Real crystals with such sheets are mostly metals, with smaller moments or, as in FeSe and LiFeAs, no magnetic order."], "caution": "The crystal's structure or ground state is in some doubt; see the notes after the results.", "values": {"unscreened_plasma_energy_of_free_electrons_eV": 3.05, "least_unscreened_plasma_energy_over_polarisations_eV": 2.96, "polarisation_of_plasmon_and_onset": "none, as they are those of the mean ε", "lowest_plasmon_eV": 20.89, "interband_onset_eV": null, "reflectance_percent": {"450 nm": 42, "550 nm": 44, "633 nm": 47, "650 nm": 47}, "permittivity_at_633_nm": {"ε1": 3.0, "ε2": 16}, "interband_ε2": {"0.5 eV": 48, "0.75 eV": 31, "1 eV": 24, "1.25 eV": 22, "1.5 eV": 17, "2 eV": 15, "3 eV": 9.0, "5 eV": 9.6}, "colour_CIELAB": {"L*": 73, "a*": 0, "b*": 3, "C*": 3}, "sunlight_absorbed_by_an_opaque_piece_percent": 50, "daylight_through_a_10_nm_film_percent": 30, "width_of_hyperbolic_range_eV": 0.0, "absorption_of_a_small_sphere_in_water_um2_per_um3": {"400 to 700 nm": 17, "700 to 1350 nm": 6.9}, "mean_interband_ε2_from_800_to_2500_nm": 27}, "structure": {"cell": {"a": 3.79, "c": 9.518}, "sites": [["Yb", "2a", 0, 0, 0], ["Fe", "4d", 0, 0.5, 0.25], ["P", "4e", 0, 0, 0.366]], "relaxed_in": "r²SCAN", "starting_structure": "a calculated one from the Alexandria database"}, "ground_state": {"method": "r²SCAN", "program": "dft", "energy_above_hull_meV_per_atom": 0, "magnetic_order": "antiferromagnetic", "kind_of_order_is_decided_in_this_method": false}, "notes_on_the_results": {"notes": ["The free electrons' plasma energy is 3.05 eV (3.0 across c and 3.2 along c). The mean ε₁ first rises through zero at 0.96 eV, but with an ε₂ of 26 that is too damped to count as a plasmon. The lowest zero that is sharp, or has little loss, is the plasmon at 20.89 eV.", "Up to 8 eV, the mean ε₂ of the transitions between bands has a local peak of 11 at 4.8 eV. It is already over 1 at 0.3 eV, the lowest energy that is looked at, so no onset is given. A clear window, in which it stays under 1 just above the plasmon, is looked for only where the plasmon lies under 5 eV.", "At 633 nm, depending on the polarisation, it reflects 49% across c and 43% along c, a contrast of 6 points.", "Between 0.5 and 5 eV, a small sphere of it in water absorbs with its most prominent peak at 4.20 eV, where its cross-section for each volume is 35 μm² per μm³ and ε is 1.8 + 7.3i for the polarisation that absorbs most. By 5 eV that cross-section has risen further, to 44. The sphere's plasmon needs ε₁ near −3.5 and a small ε₂.", "From 6.64 eV to 7.86 eV, ε₁ is negative for one polarisation and positive for another, and that is the widest of several such stretches. But to count as hyperbolic it has to be larger in size than ε₂ in both, and no such range is 0.05 eV wide. Within that stretch it comes nearest at 7.68 eV, where ε is 1.5 + 4.7i across c and −1.4 + 7.7i along c.", "The remaining notes are on the crystal's structure and ground state.", "The magnetic order is undecided, since the lowest states are too close to rank with confidence. DFT often gives a metal weak moments that the real one lacks, so this one's may not be real.", "Spin–orbit coupling takes the ground state's density of states at the Fermi level from 0.59 to 0.95 per eV per atom. So large a change may come from a sharp peak, and is then unreliable."]}, "run_times": {"this_property": ["r²SCAN single point with independent-particle optics (10 atoms, 784 k-points, 73 empty bands, k·p interpolation between the k-points, spin-polarised): 33 min on 16 vCPUs (Intel Xeon)."]}}